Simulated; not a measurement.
{"formula": "DyAsO4", "space_group": "I4_1/amd", "property": "Seebeck coefficient against doping and temperature", "of": {"carriers": "holes"}, "method": {"name": "Boltzmann equation at a constant relaxation time, on r²SCAN's bands with spin–orbit coupling", "program": "VASP 6.6.1 and BoltzTraP2 26.3.1", "known_error": "In our only tests with gaps over 1 eV in r²SCAN, on three oxides and TiCoSb, whose gaps reach 2.2 eV, it fell short of all 14 measured coefficients, typically by a third."}, "notes": ["The bands are VASP's, with its own PAW files, since our DFT code can't give spin–orbit coupling with the PAW files that we made to hold 4f in the core. So their gap without the coupling can differ from the ground state's.", "BoltzTraP2 interpolated the bands from 120 k-points that symmetry leaves distinct, and misses further points near the edges by about 1 meV.", "Each mass is that of one parabolic band with as many holes and the same conductivity or Seebeck coefficient.", "The values without an axis are for grains of all orientations side by side.", "While one sign of carrier conducts, the coefficient depends on how the relaxation time changes with energy, and not on its length. The second set of values has scattering in proportion to the density of states, which in doped crystals missed measurements by more, nearly always falling short, and sometimes had the wrong sign.", "Doping only moves the Fermi level in the static crystal's bands, which is crude at 10²¹ per cm³. Phonon drag and polarons are left out, and whether the crystal can be so doped or so heated isn't calculated.", "The remaining notes are on the crystal's structure and ground state.", "Dy is calculated as trivalent, with its 4f electrons held in the core, so their moment and levels are left out. Its PAW file is pslibrary's, regenerated with an added f projector that was set by agreement with VASP.", "The gap in r²SCAN is usually too narrow, but the 4f levels that are left out, above all Pr's and Tb's, can really lie inside a wide gap, and make the real one narrower still."], "caution": "Some of these results are doubtful; see the notes after them.", "structure": {"origin_choice": 2, "cell": {"a": 7.058, "c": 6.285}, "sites": [["Dy", "4a", 0, 0.75, 0.125], ["As", "4b", 0, 0.25, 0.375], ["O", "16h", 0, 0.0684, 0.2005]], "relaxed_in": "r²SCAN", "starting_structure": "a measured one from the Crystallography Open Database"}, "values": {"net_doping_per_cm3": [1e+18, 1e+19, 1e+20, 1e+21], "seebeck_coefficient_microvolt_per_K": {"300 K": [748, 550, 356, 179], "600 K": [840, 641, 443, 249], "900 K": [876, 677, 479, 281]}, "seebeck_coefficient_with_scattering_by_density_of_states_microvolt_per_K": {"300 K": [658, 460, 267, 117], "600 K": [777, 579, 382, 198], "900 K": [832, 634, 436, 243]}, "seebeck_coefficient_by_axis_microvolt_per_K": {"a": {"300 K": [737, 539, 344, 168], "600 K": [826, 628, 430, 236], "900 K": [865, 667, 468, 271]}, "c": {"300 K": [800, 602, 405, 219], "600 K": [878, 680, 481, 282], "900 K": [901, 702, 504, 304]}}, "conductivity_over_relaxation_time_1e18_per_ohm_m_s": {"300 K": [0.0089, 0.089, 0.89, 9.0], "600 K": [0.0086, 0.086, 0.86, 8.5], "900 K": [0.0077, 0.077, 0.77, 7.6]}, "conductivity_over_relaxation_time_by_axis_1e18_per_ohm_m_s": {"a": {"300 K": [0.011, 0.11, 1.1, 11], "600 K": [0.0096, 0.095, 0.95, 9.2], "900 K": [0.0082, 0.082, 0.81, 7.9]}, "c": {"300 K": [0.0047, 0.047, 0.48, 5.7], "600 K": [0.0066, 0.066, 0.66, 7.0], "900 K": [0.0069, 0.069, 0.69, 7.0]}}, "fermi_level_below_the_valence_band_top_eV": {"300 K": [-0.15, -0.09, -0.03, 0.05], "600 K": [-0.37, -0.25, -0.13, 0.0], "900 K": [-0.61, -0.43, -0.25, -0.06]}, "conductivity_mass_in_electron_masses": {"300 K": [3.2, 3.2, 3.2, 3.1], "600 K": [3.3, 3.3, 3.3, 3.3], "900 K": [3.6, 3.6, 3.6, 3.7]}, "seebeck_mass_in_electron_masses": {"300 K": [7.2, 7.2, 7.3, 8.0], "600 K": [7.3, 7.3, 7.3, 7.2], "900 K": [6.4, 6.4, 6.4, 6.3]}, "highest_power_factor_over_relaxation_time_1e10_W_per_m_K2_s": {"300 K": 29, "600 K": 52, "900 K": 60}, "doping_at_that_power_factor_per_cm3": {"300 K": 1e+21, "600 K": 1e+21, "900 K": 1e+21}, "seebeck_coefficient_at_that_power_factor_microvolt_per_K": {"300 K": 179, "600 K": 249, "900 K": 281}, "gap_of_these_bands_eV": 4.76}, "ground_state": {"method": "r²SCAN", "program": "our DFT code", "energy_above_hull_meV_per_atom": 0, "magnetic_order_without_4f_moments": "none"}, "notes_on_the_results": {"notes": ["The bands have a gap of 4.76 eV, against a gap of 4.76 eV without spin–orbit coupling. The 4f electrons of Dy are held in the core. That leaves out their moments, which would scatter the carriers, and their levels, which may lie in the gap and trap them.", "Within 0.3 eV of their top, the valence bands have maxima at Γ (one valley), at a point near k = (0, 0, 0.38) (2 valleys, 0.07 eV lower) and at a point near k = (0, 0, 0.43) (2 valleys, 0.12 eV lower). Here k is in the reciprocal axes of the conventional cell. Valleys with a barrier of under 15 meV between them count as one.", "The highest power factor is sought among the dopings of 10¹⁷ to 10²¹ per cm³ that give the coefficient the carriers' own sign, and leave the Fermi level within 0.5 eV of the gap. At 300, 600 and 900 K it is still rising at one of those limits."]}, "run_times": {"this_property": ["VASP, r²SCAN single point, 2 runs (12 atoms): 66 s (3×3×3 k-mesh, light settings) and 2.8 min (5×5×5 k-mesh) on 4 vCPUs (AMD EPYC).", "VASP, r²SCAN single point with band energies (12 atoms, 4×4×4 k-mesh, bands at 79 k-points): 8.2 min on 4 vCPUs (AMD EPYC).", "VASP, r²SCAN+SOC single point with band energies, 3 runs (12 atoms, 4×4×4 k-mesh): from 6.7 min (bands at 16 k-points) to 16 min (bands at 96 k-points) on 16 vCPUs, summing to 30 min.", "BoltzTraP2, band interpolation and Boltzmann transport (12 atoms, 12 bands, 120 irreducible k-points): 5 s on 4 vCPUs (Intel Xeon).", "BoltzTraP2, band interpolation and search for valleys (12 atoms, 12 bands, 120 irreducible k-points): 2 s on 4 vCPUs (Intel Xeon).", "Together these used 8.8 vCPU-hours."]}}